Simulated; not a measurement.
{"formula": "HgAsP", "space_group": "R3m", "property": "shifts of the vibrations at Γ with pressure", "method": {"name": "harmonic modes at Γ, from force constants by displacements in r²SCAN+rVV10, in cells with 2% less and more volume, with the shape and atoms relaxed", "program": "The DFT code, with our own scripts for the modes and their slopes", "known_error": "In our tests on 14 insulators without moments, half of 62 measured slopes, all under 10 cm⁻¹ per GPa, were met within 0.4, and nine in ten within 1.1."}, "notes": ["A Grüneisen parameter is −d ln ν/d ln V, and a slope is that times the frequency over the bulk modulus, both at zero pressure and 0 K.", "Under 50 cm⁻¹ neither a Grüneisen parameter nor a slope counts as a value, since a small error in the forces can change them much.", "In our tests, two codes' Grüneisen parameters differed by up to 0.15 for lines above 170 cm⁻¹, and mostly by up to 0.4 for those from 90 to 150, and none under 90 was compared. For a line near 90 cm⁻¹ that pressure softens fast, they were −5.9 and −4.4.", "Polar modes are taken at their transverse frequencies.", "The values leave out spin–orbit coupling.", "The remaining notes are on the crystal's structure and ground state.", "Without spin–orbit coupling, a narrow gap in r²SCAN+rVV10 of a compound of Sb, Te, Hg or Tl can be too wide as well as too narrow."], "values": {"highest_mode_slope_cm-1_per_GPa": 2.6, "highest_mode_gruneisen_parameter": 0.15, "least_gruneisen_parameter_of_modes_from_50_cm-1": 0.15, "modes": [{"frequency_cm-1": 23, "symmetry": "E", "allowed_in": "Raman and infrared", "gruneisen_parameter": null, "slope_cm-1_per_GPa": null, "kinetic_energy_and_motion": "As 46%, Hg 35%, P 19%"}, {"frequency_cm-1": 54, "symmetry": "A1", "allowed_in": "Raman and infrared", "gruneisen_parameter": 4.3, "slope_cm-1_per_GPa": 9.6, "kinetic_energy_and_motion": "As 47%, Hg 35%, P 19%"}, {"frequency_cm-1": 339, "symmetry": "E", "allowed_in": "Raman and infrared", "gruneisen_parameter": 0.16, "slope_cm-1_per_GPa": 2.2, "kinetic_energy_and_motion": "P 71%, As 29%; stretches As–P"}, {"frequency_cm-1": 428, "symmetry": "A1", "allowed_in": "Raman and infrared", "gruneisen_parameter": 0.15, "slope_cm-1_per_GPa": 2.6, "kinetic_energy_and_motion": "P 71%, As 29%; stretches As–P"}], "bulk_modulus_GPa": 24, "percent_change_of_axes_for_1_percent_of_volume": {"a": 0.13, "c": 0.74}}, "structure": {"cell": {"a": 3.414, "c": 22.035}, "sites": [["Hg", "3a", 0, 0, 0], ["As", "3a", 0, 0, 0.4755], ["P", "3a", 0, 0, 0.2016]], "relaxed_in": "r²SCAN+rVV10", "starting_structure": "a calculated one from the Alexandria database"}, "ground_state": {"method": "r²SCAN+rVV10", "program": "dft", "energy_above_hull_meV_per_atom": 62, "magnetic_order": "none"}, "notes_on_the_results": {"notes": ["A separate calculation of its harmonic spectrum, by frozen waves, found no imaginary mode at its own wavevectors."]}, "run_times": {"this_property": ["r²SCAN+rVV10 relaxation in a fixed cell, 5 runs (3 atoms, 578 k-points): from 8 s (1 step) to 13 s (3 steps) on 4 vCPUs (AMD EPYC), summing to 52 s.", "r²SCAN+rVV10 finite-difference Γ-point phonons with their ground state, 4 runs (3 atoms): from 19 s (432 k-points) to 59 s (1,350 k-points) on 16 vCPUs, summing to 2.2 min.", "Together these used 39 vCPU-minutes."]}}